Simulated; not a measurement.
{"material": "amorphous SiO₂/largely crystalline HfO₂ with an oxide layer of 75% Ag and 25% C", "family": "dipole layers between amorphous silica and largely crystalline hafnia", "design": {"dopant": "C", "codopant": "Ag", "share": 75}, "added_cations_1e14_per_cm2": {"Ag": 5.44, "C": 1.81}, "method": "Learned potentials made this structure. NEP89 quenched the two films, and PET-MAD relaxed them, and then, with every mass set to 25 u, melted the middle of the stack at 5000 K, held it at 3200 K for 4.5 ps, cooled it to 1400 K in 9 ps and then to 100 K, and relaxed it. r²SCAN at 500 eV (PAW, Γ point, dipole correction) then relaxed it for up to 12 steps, towards 0.12 eV/Å. Atoms tagged 0 stayed where the potentials put them, and those tagged 2 moved as one body. The undoped stacks' and crystalline oxides' values were calculated beforehand in the DFT code, with the same PAW files. A threshold shift is the vacuum step of a blank, which is the same stack with a layer of HfO₂, less this stack's. In trials with C alone, no chain of bonds joined the silica to the hafnia in 12 of 16 cells. The shift of such a cell is that of two separate faces with the oxide between them, and not of a bonded gate stack. About half of the carbon was free CO₂.", "check_against_measurements": "This method missed its check: for six elements, differences between mean shifts were 0.32 V off, where 0.25 was allowed and predicting no change gives 0.44. That supports a large change's direction, and not its size. The other quantities are unchecked. No measured shift was compared for Ag. No measured shift was compared for C.", "limits": "There is no silicon channel, gate metal or fixed charge, and the layer was put at the interface by hand. The potentials have no explicit long-range electrostatics. PET-MAD's energies favour large dipoles more than r²SCAN's do, so it probably exaggerates differences between layers. The slab's free faces can set its gap. The melt's height is fixed by an assumed volume for each oxide, which the added thickness mostly repeats.", "note": "This is one small glass. Its step scatters from glass to glass by 0.6 to 1.2 V, depending on the layer, so only the mean of many is a prediction. A state's shares are as the DFT code divides it among the atoms, and another division would give other shares.", "zero_of_the_shifts": "The blank only adds HfO₂ to HfO₂, which should shift nothing, yet its vacuum step lies 0.26 ± 0.05 V from that of the stack with no layer, for an unknown cause. So the zero of these shifts is unsure by about that much, and those from the blank were mostly more negative than the measured ones.", "threshold_shift_of_all_cells_V": {"mean": -0.906, "standard_error": 0.093, "cells": 125, "mean_from_the_stack_with_no_layer": -0.631}, "r2SCAN": {"vacuum_step_hafnia_less_silica_eV": -1.341, "slab_gap_eV": 2.28, "highest_filled_state_shares": {"Si": 0.02, "O": 0.46, "Hf": 0.01, "C": 0.01, "Ag": 0.5}, "lowest_empty_state_shares": {"Si": 0.02, "O": 0.37, "Hf": 0.04, "C": 0.03, "Ag": 0.54}, "threshold_shift_V": -0.681, "largest_force_left_eV_per_angstrom": 0.081, "dopants": {"Ag": {"effective_coordination_number": 4.09, "oxygen_bond_angstrom": 2.407, "share_of_its_oxygens_on_Si": 0.43, "share_of_its_oxygens_on_Hf": 0.74}, "C": {"effective_coordination_number": 2.46, "oxygen_bond_angstrom": 1.22, "share_of_its_oxygens_on_Si": 0.2, "share_of_its_oxygens_on_Hf": 0.2}}, "Si_O_Si_bridges": 42, "oxygens_on_one_Si": 12, "O_O_bonds": 0}, "structure_from_the_learned_potentials": {"cell_angstrom": [10.5, 10.5, 29.0], "elements": "Si O Si O Si O Si Si O O O Si O Si O O O Si O O O O Si O Si O O O O Si O O O O O O Si Si Si Si Si O O O O O Si O O O O O O O O O Si O O O Si Si O O O Si O Si O O Si Si O O Hf Hf O O Hf O Hf O O O O Hf Hf O Hf O Hf O O Hf O O O O O Hf O Hf O O O O Hf O O O O Hf O O Hf O O Hf Hf O O Hf O Hf Hf O Hf O O O Hf O O O Hf O O O O O O Hf Hf O O C Ag Ag Ag O O Ag Ag O O O Ag O C", "tags": "010100001111110111111101100110010010111010000111100000100001010011010010121221122121122112221112211121211111221211112211122212121221221222121222111111111111111", "positions_angstrom": [[3.743, 9.258, 7.293], [5.73, 4.262, 15.721], [0.996, 9.025, 6.451], [2.044, 2.308, 13.056], [5.669, 6.847, 7.459], [3.729, 0.395, 7.506], [1.188, 6.043, 6.132], [9.689, 3.949, 5.9], [7.788, 8.516, 13.34], [1.906, 4.619, 11.767], [6.374, 8.969, 15.699], [8.615, 0.314, 8.95], [1.733, 6.986, 10.066], [1.648, 2.946, 11.654], [6.398, 7.084, 8.884], [7.944, 1.925, 14.93], [4.5, 4.919, 13.462], [7.291, 7.926, 14.771], [0.47, 4.697, 9.847], [8.364, 9.15, 8.718], [4.989, 3.408, 11.138], [0.073, 0.355, 12.508], [3.985, 4.706, 6.253], [3.981, 2.726, 17.974], [5.242, 3.563, 12.731], [5.349, 4.508, 5.327], [6.988, 3.467, 7.161], [8.907, 0.582, 10.516], [1.934, 9.638, 13.412], [10.188, 5.199, 8.566], [9.614, 4.097, 7.528], [10.289, 8.299, 12.298], [8.946, 6.193, 8.851], [3.477, 3.138, 6.492], [3.237, 4.748, 9.585], [4.702, 2.614, 8.573], [5.928, 5.118, 14.338], [0.704, 0.898, 17.854], [3.939, 3.28, 9.889], [4.295, 1.884, 7.189], [9.639, 1.377, 11.693], [2.595, 9.152, 6.144], [4.532, 5.652, 7.504], [8.241, 4.316, 5.195], [0.747, 9.041, 8.062], [2.647, 2.428, 10.451], [1.894, 5.378, 10.274], [8.093, 7.756, 10.855], [3.445, 0.875, 15.328], [8.18, 1.117, 6.157], [0.695, 7.567, 5.785], [9.844, 1.242, 8.166], [0.072, 10.287, 5.963], [0.232, 5.026, 5.314], [1.464, 9.454, 10.647], [2.716, 5.594, 5.728], [6.854, 4.629, 6.01], [5.634, 1.477, 6.376], [7.288, 1.22, 8.568], [0.087, 2.607, 11.285], [9.772, 1.103, 6.515], [8.797, 7.609, 12.326], [5.046, 8.304, 6.956], [3.22, 8.6, 8.686], [8.911, 6.128, 12.773], [7.979, 7.542, 9.273], [6.85, 6.189, 6.519], [1.738, 8.498, 9.35], [0.929, 5.877, 7.743], [10.278, 2.436, 5.716], [0.886, 9.461, 12.194], [7.044, 1.832, 7.072], [6.302, 6.643, 14.588], [3.069, 2.983, 21.792], [5.469, 1.266, 18.592], [1.82, 6.475, 23.379], [5.924, 4.73, 23.802], [7.403, 7.484, 18.229], [3.107, 9.687, 19.65], [0.674, 4.726, 23.805], [1.821, 2.977, 23.378], [7.635, 4.627, 18.229], [8.318, 2.977, 21.793], [4.359, 4.658, 20.142], [1.736, 10.342, 18.502], [9.732, 8.225, 22.274], [7.07, 2.978, 23.379], [8.432, 1.761, 12.781], [2.832, 3.176, 19.536], [0.676, 8.226, 23.799], [4.483, 8.229, 22.274], [5.598, 9.979, 21.989], [10.364, 6.325, 17.774], [4.189, 2.697, 15.801], [9.715, 8.2, 20.124], [0.676, 1.228, 23.802], [8.318, 6.48, 21.792], [2.026, 7.771, 19.516], [6.898, 10.1, 18.768], [5.803, 8.516, 17.679], [3.117, 4.731, 23.751], [7.501, 3.261, 16.664], [0.346, 6.474, 21.989], [4.427, 9.962, 18.124], [4.51, 8.201, 20.184], [6.818, 2.387, 19.417], [8.723, 9.935, 19.592], [9.383, 1.245, 20.207], [0.348, 2.978, 21.988], [3.067, 9.977, 21.791], [1.982, 5.087, 19.323], [9.733, 4.726, 22.276], [8.563, 7.591, 15.684], [9.741, 4.789, 20.162], [1.73, 0.916, 14.462], [2.488, 3.561, 15.679], [8.368, 1.231, 23.75], [1.819, 9.976, 23.376], [8.544, 6.203, 17.139], [3.983, 1.2, 20.105], [9.802, 10.495, 18.024], [9.733, 1.228, 22.275], [5.925, 1.228, 23.804], [7.069, 6.478, 23.377], [8.658, 3.097, 19.544], [3.118, 8.228, 23.749], [0.415, 6.48, 19.625], [3.117, 1.229, 23.744], [8.45, 4.742, 15.746], [8.364, 4.729, 23.747], [4.483, 4.729, 22.275], [9.09, 2.566, 17.66], [8.368, 8.228, 23.751], [8.317, 9.979, 21.793], [3.631, 6.446, 19.492], [5.597, 2.978, 21.99], [3.068, 6.478, 21.792], [5.926, 8.23, 23.801], [6.005, 1.782, 16.715], [0.344, 9.977, 21.989], [10.012, 2.408, 14.231], [4.485, 1.228, 22.273], [7.071, 9.978, 23.38], [5.597, 6.48, 21.987], [1.162, 2.276, 18.704], [1.424, 7.853, 15.799], [0.496, 3.799, 16.614], [5.628, 0.28, 14.426], [2.16, 5.001, 14.059], [0.803, 1.078, 16.243], [2.109, 6.932, 15.617], [6.884, 5.946, 19.986], [8.488, 10.366, 16.227], [4.555, 6.984, 17.823], [4.886, 2.349, 13.716], [0.755, 8.772, 15.988], [9.906, 4.711, 13.918], [6.715, 4.194, 13.201], [8.824, 2.056, 14.024]]}, "structure_after_r2SCAN": {"cell_angstrom": [10.5, 10.5, 29.0], "elements": "Si O Si O Si O Si Si O O O Si O Si O O O Si O O O O Si O Si O O O O Si O O O O O O Si Si Si Si Si O O O O O Si O O O O O O O O O Si O O O Si Si O O O Si O Si O O Si Si O O Hf Hf O O Hf O Hf O O O O Hf Hf O Hf O Hf O O Hf O O O O O Hf O Hf O O O O Hf O O O O Hf O O Hf O O Hf Hf O O Hf O Hf Hf O Hf O O O Hf O O O Hf O O O O O O Hf Hf O O C Ag Ag Ag O O Ag Ag O O O Ag O C", "tags": "010100001111110111111101100110010010111010000111100000100001010011010010121221122121122112221112211121211111221211112211122212121221221222121222111111111111111", "positions_angstrom": [[3.743, 9.258, 7.293], [5.929, 3.724, 15.705], [0.996, 9.025, 6.451], [2.158, 1.97, 12.84], [5.669, 6.847, 7.459], [3.729, 0.395, 7.506], [1.188, 6.043, 6.132], [9.689, 3.949, 5.9], [7.809, 8.194, 13.347], [1.903, 4.412, 11.742], [6.667, 8.439, 15.806], [8.606, 0.273, 8.899], [1.772, 6.901, 10.057], [1.692, 2.733, 11.538], [6.398, 7.084, 8.884], [8.126, 1.581, 14.843], [4.592, 4.469, 13.58], [7.473, 7.455, 14.76], [0.464, 4.648, 9.832], [8.34, 9.124, 8.594], [5.009, 3.272, 11.11], [0.004, 0.103, 12.496], [3.985, 4.706, 6.253], [4.22, 2.028, 17.744], [5.353, 3.241, 12.68], [5.349, 4.508, 5.327], [6.988, 3.467, 7.161], [8.896, 0.42, 10.467], [2.011, 9.381, 13.286], [10.188, 5.199, 8.566], [9.614, 4.097, 7.528], [10.323, 8.038, 12.321], [8.946, 6.193, 8.851], [3.477, 3.138, 6.492], [3.267, 4.713, 9.619], [4.702, 2.614, 8.573], [6.07, 4.671, 14.373], [0.93, 0.188, 17.664], [3.949, 3.233, 9.875], [4.295, 1.884, 7.189], [9.69, 1.173, 11.625], [2.595, 9.152, 6.144], [4.532, 5.652, 7.504], [8.241, 4.316, 5.195], [0.747, 9.041, 8.062], [2.662, 2.326, 10.285], [1.894, 5.284, 10.298], [8.129, 7.838, 10.794], [3.825, 0.244, 15.091], [8.18, 1.117, 6.157], [0.695, 7.567, 5.785], [9.844, 1.242, 8.166], [0.072, 10.287, 5.963], [0.232, 5.026, 5.314], [1.379, 9.345, 10.614], [2.716, 5.594, 5.728], [6.854, 4.629, 6.01], [5.634, 1.477, 6.376], [7.288, 1.22, 8.568], [0.154, 2.36, 11.15], [9.772, 1.103, 6.515], [8.809, 7.419, 12.217], [5.046, 8.304, 6.956], [3.22, 8.6, 8.686], [8.848, 5.878, 12.419], [7.984, 7.551, 9.227], [6.85, 6.189, 6.519], [1.735, 8.424, 9.334], [0.929, 5.877, 7.743], [10.278, 2.436, 5.716], [0.868, 9.249, 12.176], [7.044, 1.832, 7.072], [6.459, 6.189, 14.613], [3.442, 2.198, 21.511], [5.784, 0.61, 18.335], [2.193, 5.69, 23.097], [6.296, 3.944, 23.521], [8.009, 7.199, 18.182], [3.416, 8.954, 19.364], [1.046, 3.94, 23.523], [2.194, 2.192, 23.097], [8.077, 4.188, 18.119], [8.691, 2.191, 21.511], [4.707, 3.871, 19.888], [1.978, 9.644, 18.326], [10.105, 7.44, 21.993], [7.443, 2.192, 23.098], [8.513, 1.66, 12.687], [3.108, 2.427, 19.308], [1.049, 7.44, 23.517], [4.856, 7.444, 21.993], [5.97, 9.194, 21.707], [10.768, 5.622, 17.498], [4.509, 2.056, 15.592], [10.16, 7.409, 19.872], [1.048, 0.442, 23.52], [8.69, 5.695, 21.51], [2.459, 7.016, 19.218], [7.102, 9.541, 18.763], [6.14, 7.866, 17.725], [3.489, 3.946, 23.469], [7.679, 2.747, 16.661], [0.719, 5.688, 21.707], [4.7, 9.295, 17.85], [4.936, 7.479, 19.861], [7.234, 1.893, 18.799], [8.991, 9.041, 19.286], [9.677, 0.433, 19.932], [0.721, 2.192, 21.707], [3.44, 9.191, 21.509], [2.386, 4.348, 19.004], [10.106, 3.94, 21.994], [8.838, 7.031, 15.475], [10.214, 3.998, 19.892], [2.069, 0.639, 14.381], [2.644, 2.598, 15.371], [8.74, 0.446, 23.469], [2.192, 9.19, 23.094], [8.904, 5.704, 16.981], [4.336, 0.468, 19.853], [10.027, 9.768, 17.764], [10.106, 0.443, 21.993], [6.298, 0.442, 23.522], [7.442, 5.693, 23.096], [9.17, 2.307, 19.272], [3.49, 7.442, 23.468], [0.83, 5.726, 19.355], [3.49, 0.444, 23.462], [8.581, 4.253, 15.646], [8.737, 3.943, 23.466], [4.856, 3.944, 21.994], [9.447, 2.019, 17.342], [8.741, 7.443, 23.469], [8.69, 9.194, 21.512], [4.049, 5.665, 19.214], [5.97, 2.193, 21.708], [3.441, 5.693, 21.51], [6.299, 7.445, 23.52], [6.253, 1.133, 16.456], [0.717, 9.191, 21.707], [10.116, 2.307, 14.113], [4.858, 0.442, 21.991], [7.444, 9.193, 23.098], [5.969, 5.694, 21.706], [1.367, 1.561, 18.549], [1.882, 7.309, 15.592], [0.7, 3.279, 16.326], [6.11, -0.204, 14.167], [2.207, 4.45, 14.125], [1.027, 0.41, 16.065], [2.725, 6.525, 15.393], [7.162, 5.166, 19.786], [8.752, 10.014, 15.908], [5.127, 6.153, 17.636], [5.106, 1.902, 13.521], [1.046, 8.075, 15.803], [9.848, 4.574, 13.685], [6.821, 3.868, 13.14], [8.955, 1.884, 13.925]]}, "run_times": ["melt and quench of 2 cells with the learned potential PET-MAD, 64 runs (159 atoms): 2,135 to 7,452 s each on 4 vCPUs (AMD EPYC, Intel Xeon).", "r²SCAN relaxation, 126 runs (159 atoms): 114 to 886 s each on 16 vCPUs (AMD EPYC, Intel Xeon).", "HSE06 single point, 4 runs (159 atoms): 567 to 666 s each on 16 vCPUs (AMD EPYC, Intel Xeon)."]}